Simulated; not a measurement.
{"formula": "Ba2P2TeO9", "space_group": "P-1", "property": "point defect", "of": {"defect": "Cl on O's site", "site": ["O", "2i", 0.0366, 0.7083, 0.3494]}, "method": {"name": "HSE06 supercell at one k-point, with the atoms held where r²SCAN left them after a search in PBEsol, and corrected for its size", "program": "VASP 6.6.1, with our DFT code for the band gap and the permittivities, and pydefect 0.10.1 for the correction"}, "notes": ["Only the nearest neighbours are listed, so longer bonds may be left out.", "The remaining notes are on the crystal's structure and ground state.", "The gap in r²SCAN is typically 20 to 30% too narrow, by our tests."], "caution": "Some of these results are doubtful; see the notes after them.", "structure": {"cell": {"a": 6.955, "b": 7.407, "c": 8.934, "alpha": 76.84, "beta": 80.1, "gamma": 75.66}, "sites": [["Ba", "2i", 0.1027, 0.3834, 0.2434], ["Ba", "2i", 0.3673, 0.8052, 0.4173], ["P", "2i", 0.1381, 0.1213, 0.6463], ["P", "2i", 0.3775, 0.5193, 0.8172], ["Te", "2i", 0.3525, 0.8883, 0.9555], ["O", "2i", 0.0366, 0.7083, 0.3494], ["O", "2i", 0.0687, 0.9352, 0.6745], ["O", "2i", 0.199, 0.5261, 0.94], ["O", "2i", 0.2767, 0.1104, 0.7763], ["O", "2i", 0.2799, 0.149, 0.4942], ["O", "2i", 0.3302, 0.5211, 0.6568], ["O", "2i", 0.3792, 0.0726, 0.0998], ["O", "2i", 0.4476, 0.6544, 0.1439], ["O", "2i", 0.4688, 0.6999, 0.8051]], "relaxed_in": "r²SCAN", "starting_structure": "a calculated one from the Materials Project"}, "values": {"host_band_gap_eV": 5.16, "stable_charges": null, "transition_levels": [{"charges": "+1/-1", "above_valence_band_eV": null, "below_conduction_band_eV": null}]}, "ground_state": {"method": "r²SCAN", "program": "our DFT code", "energy_above_hull_meV_per_atom": 0, "magnetic_order": "none"}, "notes_on_the_results": {"notes": ["Charges from +1 to −1 were calculated, in a supercell of 84 atoms whose images lie 10.3 Å apart. There, at one mean-value k-point, away from Γ, VASP relaxed twelve defect structures with PBEsol, and then, with r²SCAN, the best at each charge that the defect held. A relaxation stops, often at its first step in the second functional, once it is predicted to gain under 4 meV more in the first or 8 meV in the second, and that gain is counted. One that runs out of steps may have up to 50 meV left. The size correction (after Kumagai and Oba) uses a static permittivity of 8.0 to 15.3 by axis. Of three sites it is on the one that is lowest at a charge of +1, by 0.30 and 0.79 eV in PBEsol. Its other charges were started only there, and on another site its levels may differ. Of the nine sites that O has, only three were calculated.", "VASP then ran HSE06 on three of the defect's structures and on the perfect cell, with the atoms held. Those are the states that were stable in r²SCAN or might become so, and the hybrid hasn't tested any other charge. The valence-band top is the perfect cell's highest level, moved by r²SCAN's step from its k-point to the true top, and the gap of 5.2 eV is HSE06's by our DFT code. These values leave out spin–orbit coupling, which narrows the ground state's gap by 0.03 eV.", "The study in r²SCAN has these doubts. At a charge of −1, but for the move of the conduction-band bottom to HSE06's, electrons are bound hardly more deeply than in the perfect crystal, if at all, and may lie on the host. So that charge isn't counted. Whether a charge more negative than +1 is stable isn't known, since that turns on an energy that this method can't give. The hybrid ran only on its structures, so a level beside a charge of −1 isn't settled here either.", "As the Fermi level rises through the gap, the defect's charge seems to go from +1 to −1. (+1/−1) isn't settled, and came out 3.53 eV above the valence-band top and 1.63 eV below the conduction-band bottom. It takes more than one electron at once (negative U), and there the charge 0 lies 0.49 eV higher.", "Counting from the valence-band top, the study from r²SCAN's energies, in the same gap, has (+1/−1) at 3.47 eV. Not all of that study's levels are settled.", "At a charge of +1, it has 1 P at 2.09 Å and 1 Ba at 2.99 Å, where O had 1 P at 1.52 Å and 1 Ba at 2.69 Å, and lies 0.5 Å off the site. At a charge of −1, it has 1 P at 2.08 Å and 1 Ba at 3.01 Å, where O had 1 P at 1.52 Å and 1 Ba at 2.69 Å, and lies 0.6 Å off the site, and 2 O atoms have moved 0.8 Å off their sites.", "HSE06 often makes so wide a gap too narrow, by a few tenths of an eV or, in the widest, by over 2 eV, so levels may lie further from one edge or both than is given, and one just inside the true gap may be missed."], "on_the_method": {"known_error": "Twenty donors' levels were 0.13 eV from measured ones on average, but the eight deeper than 0.1 eV were 0.3 off and the worst 1.2."}}, "run_times": {"this_property": ["Our DFT code, r²SCAN single point (28 atoms, 24 k-points): 24 s on 4 vCPUs (AMD EPYC).", "Our DFT code, HSE06 single point with band energies (28 atoms, 18 k-points, bands at 3 k-points): 4.6 min on 16 vCPUs (AMD EPYC).", "Our DFT code, r²SCAN single point with band energies (28 atoms, 48 k-points, bands at 4 k-points): 13 s on 16 vCPUs (AMD EPYC).", "Our DFT code, r²SCAN DFPT Γ-point phonons, permittivity and Born charges with their ground state (28 atoms, 24 k-points, further k-points of its own for the field's response): 83 s on 16 vCPUs (AMD EPYC).", "pydefect, finite-size charge corrections, 13 runs: 2 to 3 s each on 4 vCPUs (AMD EPYC), summing to 29 s.", "Its runs, timed or not, include those on the perfect crystal, and the semilocal search for the defect's structures."]}}